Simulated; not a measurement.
{"formula": "NaCdAs", "space_group": "Pnma", "property": "point defect", "of": {"defect": "interstitial As"}, "method": {"name": "r²SCAN supercell at one k-point, searched from several starting structures in PBEsol, corrected for its size, and set against HSE06's band edges", "program": "VASP 6.6.1, with our DFT code for the band edges and the permittivity, and pydefect 0.10.1 for the correction", "known_error": "This sort of defect wasn't checked systematically, but donors' levels deeper than 0.1 eV were 0.4 eV from measured ones on average, and anion vacancies' 0.6 eV; formation energies were 0.5 eV off for Schottky and Frenkel pairs, nearly all in halides, and a like calculation of neutral oxygen vacancies was 0.8 eV off; those tests had no host whose gap r²SCAN closes."}, "notes": ["Charges from +1 to −3 were calculated, in a supercell of 48 atoms whose images lie 11.1 Å apart. There, at one mean-value k-point, away from Γ, VASP relaxed 15 defect structures with PBEsol, and then, with r²SCAN, the best at each charge that the defect held. A relaxation stops, often at its first step in the second functional, once it is predicted to gain under 4 meV more in the first or 8 meV in the second, and that gain is counted. One that runs out of steps may have up to 50 meV left. The size correction (after Kumagai and Oba) uses a static permittivity of 22, from our DFT code's perturbation theory with r²SCAN. That functional gives this crystal a direct gap of only 0.09 eV, so the permittivity is a rough one, from a coarse k-mesh that avoids the points of high symmetry.", "Aligned by the mean electrostatic potential, HSE06's valence-band top lies 0.16 eV below r²SCAN's, and its conduction-band bottom 0.01 eV below r²SCAN's, whose gap is 0.08 eV with the supercell's settings. Unless it is said below, a deep level stays put while those edges move, so its depth changes by that edge's shift.", "Each charge's spin was chosen at a k-point that splits degenerate levels, and in PBEsol unless another came close there, so a higher one may be the true one. Only its likeliest places were calculated, so a lower one may have been missed. Only the nearest neighbours are listed, so longer bonds may be left out."], "caution": "Some of these results are doubtful; see the notes after them.", "structure": {"cell": {"a": 7.549, "b": 4.461, "c": 8.071}, "sites": [["Na", "4c", 0.018, 0.25, 0.1741], ["Cd", "4c", 0.1507, 0.25, 0.5749], ["As", "4c", 0.2782, 0.25, 0.8912]], "relaxed_in": "r²SCAN", "starting_structure": "a measured one from the Crystallography Open Database"}, "values": {"host_band_gap_eV": 0.23, "stable_charges": [1, 0], "further_charges_may_be_stable": true, "transition_levels": [{"charges": "+1/0", "above_valence_band_eV": null, "below_conduction_band_eV": null}], "formation_energy_with_fermi_level_at_valence_band_top_eV": {"+1": 1.89, "0": 2.1, "-1": 2.46}, "formation_energy_with_fermi_level_in_mid_gap_eV": 2.0, "growth_for_these_energies": {"favours_the_defect": "most", "chemical_potentials_from_elements_at_0_K_eV": {"As": -0.04}, "in_equilibrium_with": ["solid CdAs₂ from the Materials Project", "solid NaAs₇ (structure by analogy)"]}, "opposite_growth": {"chemical_potentials_from_elements_at_0_K_eV": {"As": -1.11}, "in_equilibrium_with": ["solid Na₃As from the Materials Project", "solid Na₂Cd₁₁ from the Materials Project"], "adds_to_formation_energy_eV": 1.07}, "unpaired_electrons": {"+1": 0, "0": 1}}, "ground_state": {"method": "r²SCAN", "program": "our DFT code", "energy_above_hull_meV_per_atom": 0, "magnetic_order": "none"}, "notes_on_the_results": {"notes": ["It isn't clear whether one of its orbitals shifts with a band edge from r²SCAN to HSE06, which leaves its donor level and its acceptor level unsettled.", "At a charge of 0, with one unpaired electron and 55% of the atoms' spin on two As, it has 1 As at 2.34 Å, 2 Cd at 2.60 to 2.77 Å and 1 Na at 2.74 Å, and one As atom has moved 1.2 Å away from it. At a charge of +1, it has 2 As at 2.46 to 2.64 Å, 3 Na at 2.63 to 2.96 Å and 2 Cd at 2.73 to 2.81 Å, and one Na atom has moved 0.9 Å away from it.", "From its element at 0 K, whatever else that would form, it costs 0.04 eV less.", "Not every starting structure settled in the search for a distortion that traps an electron at a charge of +1, so a lower state at a charge of 0 may have been missed.", "These numbers aren't settled, and are only for information. Counted from the valence-band top, the runs put the level (+1/0) at 0.21 eV.", "The remaining notes are on the crystal's structure and ground state.", "Learned potentials relaxed some other structures of this formula and put them higher, and DFT didn't calculate them, so one may still be lower.", "In r²SCAN, a gap as narrow as this crystal's is often half the real one, or less."]}, "run_times": {"this_property": ["Our DFT code, r²SCAN single point (12 atoms, 45 k-points): 13 s on 4 vCPUs (AMD EPYC).", "Our DFT code, HSE06 single point (12 atoms, 54 k-points): 41 s on 16 vCPUs (AMD EPYC).", "Our DFT code, HSE06 single point with band energies, 2 runs (12 atoms, 54 k-points, bands at 4 k-points): 80 to 98 s each on 16 vCPUs (AMD EPYC).", "Our DFT code, r²SCAN single point with band energies (12 atoms, 72 k-points, bands at 4 k-points): 19 s on 4 vCPUs (Intel Xeon).", "Our DFT code, r²SCAN DFPT permittivity and Born charges with their ground state (12 atoms, 45 k-points): 3.4 min on 16 vCPUs (AMD EPYC).", "Our DFT code, r²SCAN DFPT Γ-point phonons with their ground state (12 atoms, 45 k-points): 11 min on 16 vCPUs (AMD EPYC).", "pydefect, finite-size charge corrections, 23 runs: 2 to 4 s each on 4 vCPUs (Intel Xeon), summing to 61 s.", "Its runs, timed or not, include those on the perfect crystal, and any on an element, but not those behind its hull of competing phases."]}}